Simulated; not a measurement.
{"formula": "Cs2InCrF6", "space_group": "Fm-3m", "property": "magnetic ordering temperature, exchange couplings and magnons", "method": {"name": "r²SCAN+U (U = 1 eV on Cr) fit to collinear orders' energies, with a classical Monte Carlo", "program": "The DFT code and UppASD 6.0.2", "known_error": "On oxides and fluorides with a U it was mostly too low, and came within a quarter of the measured ordering temperature for 7 of 9 in our first test but only 1 of 11 in a second, where it gave 0.1 to 2 times the measured one, and it was far too high for a ferromagnetic iodide."}, "notes": ["The couplings are from the energies of collinear orders, with the relaxed crystal held. 10 runs were made, in cells of up to 40 atoms. The k-meshes have 12 to 36 points.", "The Curie–Weiss temperature is much rougher than an ordering temperature, and can have the wrong sign where couplings compete.", "A coupling's neighbours are the number of such pairs that an atom of its first site has, on average.", "With the same couplings, quantum spins S would have mean-field and Curie–Weiss temperatures (S + 1)/S times as large as these classical ones.", "With a U the couplings and magnons may still be too strong. Classical spins order too low, which can hide that in the temperature.", "The remaining notes are on the crystal's structure and ground state.", "In our tests on five chlorides and bromides, the gap in r²SCAN with a U was up to 1.5 eV too narrow. We have tested no fluoride, whose gap may be several eV too narrow.", "r²SCAN+U can choose the wrong magnetic order, or give one to a crystal that really has none."], "caution": "Some of these results are doubtful; see the notes after them.", "values": {"neel_temperature_K": 1.3, "mean_field_temperature_K": 2.0, "curie_weiss_temperature_K": -4.8, "model_keeps_the_order": true, "magnon_bandwidth_meV": 0.59, "mean_spins_with_what_they_induce_μB": {"Cr": 3.0}, "chief_couplings": [{"pair": "Cr–Cr", "distance_Å": 6.45, "neighbours": 12, "spins": "half opposed", "J_meV": -0.06}, {"pair": "Cr–Cr", "distance_Å": 9.12, "neighbours": 6, "spins": "opposed", "J_meV": -0.09}]}, "structure": {"cell": {"a": 9.116}, "sites": [["Cs", "8c", 0.25, 0.25, 0.25], ["In", "4a", 0, 0, 0], ["Cr", "4b", 0.5, 0.5, 0.5], ["F", "24e", 0.2886, 0, 0]], "relaxed_in": "r²SCAN+U (U = 1 eV on Cr)", "starting_structure": "a calculated one from the Alexandria database"}, "ground_state": {"method": "r²SCAN+U", "program": "dft", "energy_above_hull_meV_per_atom": 25, "magnetic_order": "antiferromagnetic"}, "notes_on_the_results": {"notes": ["They are fitted to E = −Σ J e·e over pairs of unit vectors, so a positive J favours parallel spins. There are 2 couplings, out to 9.1 Å, which take in those of longer bonds. The fit misses the energies by 0.00 meV per spin, where those energies span 0.88 meV per spin.", "All of one atom's couplings add up to: Cr +0.52 meV. In such a sum each counts as positive where it favours this order. In the model, parallel spins lie 0.88 meV per spin above this order, with the structure held.", "In the model this order is stable against every small turn, so no spiral, canting or other order lies lower.", "The order's stiffness depends on distant couplings, which stand in for all longer ones, so the Monte Carlo's figure is rough. Couplings that oppose this order cancel 41% of those that favour it. The Monte Carlo's figure is sensitive to errors in that share.", "The magnons are from linear spin-wave theory without anisotropy, and long waves travel at 0.47 km/s in the fastest direction and 0.29 in the slowest. But the long waves depend too much on distant couplings for that to be given as a value."]}, "run_times": {"this_property": ["r²SCAN+U single point, 6 runs (spin-polarised): from 11 s to 32 s (both of those: 20 atoms, 36 k-points) on 4 vCPUs (Intel Xeon), summing to 1.8 min.", "r²SCAN+U single point, 4 runs (40 atoms, 12 k-points, spin-polarised): 8 to 12 s each on 16 vCPUs, summing to 41 s.", "UppASD, classical Heisenberg Monte Carlo temperature scan with the model's ground state and spin waves (2 spins and 18 couplings per cell, supercells of some thousands of spins): 19 s on 16 vCPUs (AMD EPYC).", "Together these used 23 vCPU-minutes."]}}